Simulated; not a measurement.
{"film": "amorphous Ga–Zn oxide (Ga:Zn = 2:1)", "defect": "one Cl in place of an O", "series": "Cl atoms in place of O in amorphous Ga–Zn oxide (Ga:Zn = 2:1), from site to site", "method": "Plane-wave PAW DFT in our DFT code, at the one k-point (¼, ¼, ¼) and at the film's own fixed lattice. r²SCAN found the structures, with the middle of a smooth cutoff at 330 eV in the searches and then at 540 eV. HSE06, DD-PBE0 and HISS are single points at those structures, at 510 eV. DD-PBE0 has 1/ε∞ = 0.313 of exact exchange, by the film's calculated ε∞, and HISS is a double range-separated hybrid. An even number of electrons was relaxed without spin, and then tested for a lower magnetic state in r²SCAN, but not in the hybrids. \"HSE06, relaxed\" is no single point, but has each structure converged again in HSE06. At each charge DFT relaxed starting structures about the site. Where a first round of those gave a form of the wanted sort, with an even number of electrons, a learned potential proposed more. The lowest form of that sort was taken, which needn't be the lowest in the cell. Where hops were searched, it then settled, step by step, into any lower minimum that it reaches with its charge kept, either over less than 0.2 eV or, if that minimum is no hop away, by a way no higher than its lowest hop. The film wasn't annealed about it. At +1 it's the ion Cl⁻ at the chosen O's site, or within 2.5 Å of it. At −1, r²SCAN searched for a form that traps two further electrons on metals, of which one lies within 4.2 Å of that site or of the ion. Where there is none, or the level (+1/−1) lies over the conduction edge, it's a shallow donor as far as this search shows, and any such trap is at most metastable. Its starts had the ion at or beside its site, so that form and level are for an ion that has had no time to diffuse away. Parting into a neutral vacancy and a distant ion is often lower, and is estimated apart, where both were calculated. That adds the vacancy's formation energy to that of the added ion that is its cell's lowest in r²SCAN, with no interaction or barrier. Charge 0 wasn't searched, since all three traps of one electron that we tested gave it to the band in a larger cell. A formation energy has the Fermi level at the same method's conduction edge, counts Cl from ½Cl₂ and O from ½O₂ at rest, and has Kumagai and Oba's correction for a charge's images. A level (q/q′) is the Fermi level at which those charges' lowest forms tie. Unless they say otherwise, levels are counted from the same method's conduction edge in the perfect cell, with its atoms at rest, so a positive one is in the band. The valence edge is that cell's highest filled level, and a level under it means that the holes would rather be in the band. Two charges' forms may lie at different places, and what is calculated from both then includes the energy of that move. The edges are from a 2×2×2 mesh through Γ. Electrons that spread over more than a quarter of the atoms are the band's, and give no value. Atoms' charges and spins, lengths and harmonic wavenumbers are r²SCAN's, the last with all but the defect's own atoms held. A free energy adds the ideal gases, those atoms' modes and an O₂'s spin states, less the chosen O's three modes for each O of the film that those atoms include or replace, and no other change in the film's vibrations or edges. To see whether the glass itself had relaxed, each of r²SCAN's forms was undone and relaxed, which can miss a gain. A form one hop away wasn't, and may include one. It's the end of a hop that was recorded, and others may end lower. In, Ga and Zn count as bonded to O, F or N within 2.65, 2.35 and 2.5 Å, and to Cl within 0.35 more. Two anions are bonded within 2.1 Å, or 2.3 with Cl. A metal's count of O leaves out an added O₂. Its bond to O is broken or made if it passes that length by 0.15 Å on both sides. Coordinates are in Å from the middle of the defect's anions, or from the O that has most of a lone hole, as are a form's distances to the chosen site and to other forms. The film's change leaves out any atom that is added or taken out, with its bonds.", "film's_making": "The film is modelled by 8 cubic, periodic and stoichiometric cells of 168 atoms, with no surface and no hydrogen of their own. A learned potential cooled each from a melt, at 10 K/ps from 1,900 to 700 K, at no pressure. r²SCAN relaxed the cells to zero pressure, though a cube keeps a shear stress of about 1 GPa, and aged them: it put a vacancy (neutral, and +2) or a proton at each O, or a hydride beside each metal atom, relaxed, undid that and relaxed again, and kept any form that was over 0.04 eV lower with no O–O or metal–metal bond. A wider search can still find lower ones. A sputtered or ALD film isn't made so, and its structure may differ.", "known_errors": "At 30 sites of ten such defects in three compositions, r²SCAN's search was repeated with up to twice the starts and other random shakes. Of their 55 forms, 51 kept their energy within 0.05 eV. The other four differed by 0.3 to 0.5 eV (20 to 35% of r²SCAN's mean gap), two each way, so a search can miss a lower form. The two that fell were among the five traps beside F or Cl, so the level (+1/−1) may well be too high, there by 0.15 eV. In cells four times as large, relaxed again in r²SCAN at the lower cutoff and with no new search, 55 formation energies moved by 0.13 eV, and 39 levels by 0.12 (root mean squares; both about 9% of that gap). Those of charged added O, of two holes and of two trapped electrons moved by up to 0.5. At the same structures, 16 r²SCAN levels differed in VASP by 0.04 eV, and 47 formation energies by 0.08 (root mean squares; 3 and 6% of that gap). At 15 sites this defect's formation energy at +1 was higher there, by 0.13 eV (9%) on average, for a reason that we haven't traced. From each method's conduction edge, 27 two-electron levels of added O, and of N, F or Cl in an O's place, lay on average 0.60 eV higher in r²SCAN than in the RPA with G₀W₀'s edge, and 0.42 higher in HSE06 (20 and 14% of G₀W₀'s gap). DD-PBE0's and HISS's differed from the RPA's by 2 and 4% of it (root mean squares).", "lab_check": "No energy or level of this defect in an amorphous film was compared with a measurement, so those and their trends with composition are unchecked. In crystals, the enthalpies of making ZnCl₂, GaCl₃ and InCl₃ from their metals' oxides and Cl₂, with O₂ given off, were compared with measured ones, at 298 K and with r²SCAN's harmonic modes. HSE06's were 0.06 eV off for each Cl (a root mean square; 25% of these small enthalpies), within our bar of 0.2 eV, r²SCAN's 28%, DD-PBE0's 24% and HISS's 9%. HSE06's changes between metals were off by 12% of the measured changes, within our bar of 50%. None has dispersion, which would lower these open crystals, so errors may cancel there. HSE06's gap of amorphous InGaZnO₄ is 21% under measured ones, and DD-PBE0's and HISS's are 8 to 9% over.", "cell": {"atoms": "Ga48 Zn24 O96", "side_Å": 12.83, "film's_density_g/cm³": 5.08}, "site": "cell 1, site 114 (Ga3), an O that was chosen at random, apart from its cell's others", "that_O_in_the_perfect_film": {"its_metals_(and_how_many_O_each_has)": "Ga at 1.84 Å (4 O), Ga at 1.86 Å (5 O), Ga at 1.87 Å (4 O)", "Bader_charge_e": -1.32, "electron's_potential_energy_over_the_mean_at_O_eV": -0.38, "atoms_within_3.5_Å_of_it_xyz": "O 0.00 0.00 0.00; Ga 1.20 -0.60 1.27; Ga -0.19 1.63 -0.88; Ga -1.32 -1.29 0.32; O -0.07 -2.01 1.56; O 1.40 1.11 -2.06; O -1.86 2.00 0.16; O -1.47 -2.15 -1.28; O -2.44 -0.39 1.53; O 1.35 0.55 2.63; O -1.13 1.38 -2.51; O 0.54 3.21 -0.22; Ga -2.26 1.49 1.89; O 1.87 -2.36 -1.40; O 2.94 -1.13 1.06; Zn 0.21 -2.38 -2.33"}, "cell's_gap_eV": {"r²SCAN": 2.09, "HSE06": 3.31, "DD-PBE0": 4.66, "HISS": 4.27, "HSE06, relaxed": 3.34}, "calculated_static_permittivity_in_the_correction": 10.4, "charges": [{"charge": "+1", "starting_structures": "22, of which 1 went to another place or bonding", "it_is": "a chloride ion", "its_anions": [{"atom": "Cl", "its_metals_(and_how_many_O_each_has)": "Ga at 2.30 Å (4 O), Ga at 2.36 Å (4 O), Ga at 2.48 Å (4 O)", "Bader_charge_e": -0.62}], "from_the_chosen_site_Å": 0.39, "film's_change": {"furthest_move": "Ga by 0.81 Å", "move_over_0.5_Å": "1 Ga", "bonds_made": "2 Ga–O"}, "atoms_within_3.5_Å_xyz": "Cl 0.00 0.00 0.00; Ga -0.49 2.06 -0.90; Ga -1.80 -1.41 0.59; Ga 1.04 -0.95 2.05; O 1.07 1.49 -2.05; O -0.54 -1.97 1.86; O -1.79 -2.05 -1.13; O 1.57 -2.24 -1.28; O -2.11 2.19 0.27; Zn -0.10 -2.21 -2.17; O 1.01 0.59 2.91; O 2.69 -1.14 1.31; O -2.74 -0.20 1.68; O -1.47 1.64 -2.43; O 2.95 1.64 0.03", "its_own_atoms'_wavenumbers_cm⁻¹": [335, 220, 164], "formation_energy_eV": {"r²SCAN": 3.26, "HSE06": 3.71, "DD-PBE0": 4.27, "HISS": 4.3, "HSE06, relaxed": 3.73}, "of_which_the_images'_correction_in_r²SCAN_eV": 0.11, "to_add_for_a_free_energy_eV": {"against": "1 bar of Cl₂ and 0.2 bar of O₂", "100 °C": -0.05, "250 °C": -0.07}}, {"charge": "−1", "starting_structures": "44, of which 15 shared their charge with a band, or had no bond to hold it", "it_is": "a chloride ion, with two electrons trapped near it", "its_anions": [{"atom": "Cl", "its_metals_(and_how_many_O_each_has)": "Ga at 2.32 Å (4 O)", "Bader_charge_e": -0.67}], "trapped_electrons": {"of_the_highest_filled_level": "Ga with 3 O has 19% (and gains 0.67 e), Ga with 4 O has 16% (and gains 0.56 e)", "closest_of_those_metals": "Ga–Ga at 2.57 Å, against 3.39 in the perfect film"}, "from_the_chosen_site_Å": 3.7, "film's_change": {"furthest_move": "Ga by 0.51 Å", "move_over_0.5_Å": "1 Ga", "bonds_made": "1 Ga–O"}, "atoms_within_3.5_Å_xyz": "Cl 0.00 0.00 0.00; Ga 1.80 -0.93 1.13; O 2.28 -1.86 -0.42; O 1.24 0.14 2.70; O 0.61 -2.43 1.91; O 1.80 2.50 1.16; O -2.64 1.64 -1.14; Ga 1.01 -2.99 -1.07; O -0.81 -3.13 -0.90; Ga -0.02 -1.11 3.18; O 0.03 3.20 -1.40; Zn -2.66 2.15 0.71", "its_own_atoms'_wavenumbers_cm⁻¹": [250, 149, 108], "trapped_electrons'_Kohn–Sham_level_from_the_conduction_edge_eV": {"r²SCAN": -1.34, "HSE06": -2.13, "DD-PBE0": -3.32, "HISS": -2.79, "HSE06, relaxed": -2.13}, "formation_energy_eV": {"r²SCAN": 2.64, "HSE06": 2.55, "DD-PBE0": 2.1, "HISS": 2.55, "HSE06, relaxed": 2.53}, "of_which_the_images'_correction_in_r²SCAN_eV": 0.16, "to_add_for_a_free_energy_eV": {"against": "1 bar of Cl₂ and 0.2 bar of O₂", "100 °C": -0.08}}], "between_the_charges'_forms_in_r²SCAN_Å": {"+1 and −1": 4.0}, "levels_from_the_conduction_edge_eV": {"(+1/−1)": {"r²SCAN": -0.31, "HSE06": -0.58, "DD-PBE0": -1.08, "HISS": -0.88, "HSE06, relaxed": -0.6}}, "stablest_of_these_charges_at_the_conduction_edge,_before_any_hop": {"r²SCAN": "−1", "HSE06": "−1", "DD-PBE0": "−1", "HISS": "−1", "HSE06, relaxed": "−1"}, "those_methods_agree_on_it": true, "formation_energy_of_this_site's_bare_vacancy,_before_any_settling_elsewhere,_by_charge_eV": {"+2": {"r²SCAN": 5.82, "HSE06": 6.17, "DD-PBE0": 7.35, "HISS": 7.24, "HSE06, relaxed": 6.21}, "0": {"r²SCAN": 4.49, "HSE06": 4.35, "DD-PBE0": 4.5, "HISS": 4.8, "HSE06, relaxed": 4.34}}, "energy_of_filling_it_from_½Cl₂,_with_electrons_at_the_conduction_edge_eV": {"from charge 0 to +1": {"r²SCAN": -1.23, "HSE06": -0.64, "DD-PBE0": -0.23, "HISS": -0.5, "HSE06, relaxed": -0.62}, "from charge +2 to +1": {"r²SCAN": -2.56, "HSE06": -2.47, "DD-PBE0": -3.08, "HISS": -2.94, "HSE06, relaxed": -2.49}}, "if_it_parts_into_that_vacancy_and_a_distant_ion": {"added_ions_compared_in_this_cell": 1, "formation_energy_of_the_lowest_at_−1_eV": {"r²SCAN": -1.84, "HSE06": -1.83, "DD-PBE0": -2.45, "HISS": -2.36, "HSE06, relaxed": -1.86}, "its_sum_with_the_neutral_vacancy's_eV": {"r²SCAN": 2.65, "HSE06": 2.52, "DD-PBE0": 2.05, "HISS": 2.44, "HSE06, relaxed": 2.48}, "that_sum_over_the_searched_form_at_−1_eV": {"r²SCAN": 0.01, "HSE06": -0.03, "DD-PBE0": -0.06, "HISS": -0.11, "HSE06, relaxed": -0.05}, "level_(+1/−1)_with_that_sum,_from_the_conduction_edge_eV": {"r²SCAN": -0.3, "HSE06": -0.59, "DD-PBE0": -1.11, "HISS": -0.93, "HSE06, relaxed": -0.62}}, "notes": ["At charge −1 the ion lies 3.7 Å from its site, so that form may be better seen as an added ion near a neutral vacancy."], "note_on_the_runs": "A run of rough relaxations has up to four, with the time of all and the steps of the longest.", "run_times": ["rough r²SCAN relaxations of a search, in our DFT code, 28 runs (168 atoms): 176 to 1,646 s each on 4 vCPUs (AMD EPYC, Intel Xeon).", "relaxations with a learned potential, and not DFT (168 atoms): 6 s on one shared H100.", "r²SCAN relaxation and single point, in our DFT code, 2 runs (168 atoms): 516 to 908 s each on 8 vCPUs (Intel Xeon).", "single points in HSE06, DD-PBE0, HISS, with the search for lower states, in our DFT code, 2 runs (168 atoms): 38 s each on one H100.", "HSE06 relaxation and single point, in our DFT code, 2 runs (168 atoms): 20 to 22 s each on one H100.", "r²SCAN force constants by finite differences, in our DFT code, 3 runs (168 atoms): 208 to 701 s each on 8 vCPUs (AMD EPYC, Intel Xeon).", "the molecule Cl₂ in each method, with its modes, in our DFT code (2 atoms): 270 s on 8 vCPUs (Intel Xeon).", "the molecule O₂ in each method, in our DFT code (2 atoms): 43 s on one H200.", "rough r²SCAN relaxations of a search, in our DFT code (168 atoms): 7 s on one H200.", "r²SCAN relaxation and single point, in our DFT code (168 atoms): 11 s on one H200.", "single points in HSE06, DD-PBE0, HISS, with the search for lower states, in our DFT code (168 atoms): 36 s on one H200.", "HSE06 relaxation and single point, in our DFT code (168 atoms): 18 s on one H200.", "single points in r²SCAN, HSE06, DD-PBE0, HISS, with the search for lower states, in our DFT code (168 atoms): 130 s on one H200.", "single points in HSE06, with the search for lower states, in our DFT code (168 atoms): 34 s on one H200."]}